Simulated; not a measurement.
{"property": "segregation of a dopant, solute or vacancy to a planar fault", "host": "Os", "host_structure": "hcp", "fault": "I2 stacking fault on (0 0 0 1)", "guest": "Bi on a site of Os", "series": ["Guests on sites of Os at the I2 stacking fault on (0 0 0 1) in hcp Os"], "definition": "A segregation energy is that of the cell with the guest at a site, less that with it at the reference, 11.9 Å from the fault's middle. A negative one means that the fault binds the guest.", "method": "r²SCAN, with plane waves and PAW, in a fixed periodic cell of 144 sites, in which the faults lie 26 Å apart and the guest 9.5 Å from its images. The learned potential PET-MAD, which knows no charge, relaxed 15 starts, with the guest or its neighbours pushed off each site. r²SCAN relaxed every atom, from each ideal site, keeping each start's symmetry. The plane waves faded out smoothly about a cutoff of 540 eV, with Gaussian smearing of 0.2 eV, and energies are taken to zero width. It was relaxed on 4×4×1 k-points, and its energy is on 7×7×2. The DFT code's search for lower electronic states ran on each final structure, on the coarser mesh, and included magnetic ones. PBEsol and RPBE repeated the main sites as single points on r²SCAN's structures, at 330 and 330 eV. The structures were scaled by 0.997 for PBEsol and 1.010 for RPBE, which brings the pure host to that functional's own volume. There is no spin–orbit coupling, and no vibration or temperature. Neighbours are listed out to 3.26 Å, or to 1.22 times the nearest one's distance if that is more.", "known_errors": "No segregation energy has been checked directly. The changes that they imply in an intrinsic fault's energy missed their check against four measured alloys of Cu and Ag, with 5 to 10% of solute: all fell, as measured, but the median error was 75% (8 mJ/m²), and the three of Cu fell too far. Wider or longer cells, or denser k-meshes, moved the energies of ten substitutional solutes in nonmagnetic elemental metals by 0.005 eV (5%) on average, and at most by 0.02. Larger cells weren't tried in compounds. A search with three times the starts and no symmetry changed one of 13 cases drawn at random, none of them an interstitial, by over 0.01 eV. That was Ni in TiN, by 0.06, which can leave its site in several directions. A metal's expansion is an estimate, corrected by the finer mesh's stress and a guessed stiffness, and can differ by 0.05 Å from its relaxed structure's.", "doubts": ["Some of these results are doubtful; see the notes after them."], "segregation_energy_on_the_site_nearest_the_fault's_middle_eV": {"r2SCAN": -1.355, "PBEsol": -1.248, "RPBE": -1.261}, "agreement": "The methods agree on the sign. They span 0.107, or 8% of their mean size.", "sites": [{"height_ang": -1.13, "segregation_energy_eV": {"r2SCAN": -1.355, "PBEsol": -1.248, "RPBE": -1.261}, "r2SCAN": {"without_the_guest": {"stacking": "cubic", "neighbours_ang": "3 Os at 2.678, 6 Os at 2.738, 3 Os at 2.753", "bader_charge_e": -0.02}, "neighbours_ang": "3 Os at 2.814, 3 Os at 2.818, 6 Os at 2.866", "move_off_the_site_ang": 0.07, "bader_charge_e": 0.55, "segregation_on_the_coarser_mesh_eV": -1.395}}, {"height_ang": -3.29, "segregation_energy_eV": {"r2SCAN": -0.4, "PBEsol": -0.362, "RPBE": -0.369}, "r2SCAN": {"without_the_guest": {"stacking": "hexagonal", "neighbours_ang": "3 Os at 2.661, 3 Os at 2.678, 6 Os at 2.738", "bader_charge_e": 0.02}, "neighbours_ang": "3 Os at 2.791, 9 Os at 2.807", "move_off_the_site_ang": 0.07, "bader_charge_e": 0.6, "segregation_on_the_coarser_mesh_eV": -0.411}}, {"height_ang": -5.43, "segregation_energy_eV": {"r2SCAN": 0.115}, "r2SCAN": {"without_the_guest": {"stacking": "hexagonal", "neighbours_ang": "3 Os at 2.661, 3 Os at 2.684, 6 Os at 2.738", "bader_charge_e": 0.0}, "neighbours_ang": "6 Os at 2.770, 6 Os at 2.814", "move_off_the_site_ang": 0.02, "bader_charge_e": 0.63, "segregation_on_the_coarser_mesh_eV": 0.107}}, {"height_ang": -9.76, "segregation_energy_eV": {"r2SCAN": -0.062}, "r2SCAN": {"without_the_guest": {"stacking": "hexagonal", "neighbours_ang": "6 Os at 2.675, 6 Os at 2.738", "bader_charge_e": 0.0}, "neighbours_ang": "6 Os at 2.776, 6 Os at 2.813", "move_off_the_site_ang": 0.01, "bader_charge_e": 0.61, "segregation_on_the_coarser_mesh_eV": -0.049}}, {"height_ang": -11.91, "role": "the reference", "stands_at_eV": 0.0, "r2SCAN": {"without_the_guest": {"stacking": "hexagonal", "neighbours_ang": "3 Os at 2.673, 3 Os at 2.678, 6 Os at 2.738", "bader_charge_e": 0.0}, "neighbours_ang": "3 Os at 2.770, 3 Os at 2.777, 6 Os at 2.814", "move_off_the_site_ang": 0.0, "bader_charge_e": 0.62}}], "change_in_the_fault's_energy_for_each_percent_of_those_sites_mJ_per_m2": {"about": "It's an estimate for dilute guests spread at random, with no segregation. One part sums the energies on the 6 atomic planes of Os nearest the fault, and is uncertain by about 9.2, from the reference alone. The other is from the fault's own stress, as each per cent changes the lattice by +0.194%, taken as alike along all axes.", "r2SCAN": -70.9, "its_parts": {"from_the_sites": -80.9, "from_the_lattice": 10.0}}, "relaxation_volume_at_the_reference_from_the_cell's_pressure_r2SCAN_ang3": 8.2, "clean_fault_r2SCAN": {"energy_mJ_per_m2": 810, "expansion_along_the_normal_ang": 0.08, "volume_for_each_site_ang3": 14.06}, "perfect_crystal_r2SCAN": {"space_group": "P6_3/mmc (194)", "unstrained_cell_to_which_the_indices_refer": {"a_ang": 2.738, "b_ang": 2.738, "c_ang": 4.318, "alpha": 90.0, "beta": 90.0, "gamma": 120.0}, "bulk_modulus_at_fixed_shape_and_sites_GPa": 427}, "structures_r2SCAN": {"about": "The atoms are those nearest the guest, in Å from it, with z along the fault's normal.", "cell_ang": [[8.214, -4.743, 0.0], [0.0, 9.485, 0.0], [-1.369, -0.79, 25.987]], "at_a_height_of_-1.13_ang": ["Bi 0.000 0.000 0.000", "Os -1.395 -0.805 -2.304", "Os 0.003 1.616 -2.305", "Os 1.401 -0.805 -2.305", "Os 0.003 -1.663 2.274", "Os -1.439 0.834 2.274", "Os 1.446 0.835 2.272", "Os 1.446 -2.473 -0.059", "Os -1.419 2.489 -0.059", "Os 1.419 2.489 -0.057", "Os 2.865 -0.016 -0.057", "Os -1.449 -2.474 -0.059", "Os -2.867 -0.017 -0.059", "Os -2.709 -1.564 2.171", "Os 2.714 -1.565 2.168", "Os 0.002 3.133 2.168", "Os 0.002 -3.139 -2.230", "Os -2.717 1.572 -2.230", "Os 2.723 1.572 -2.231", "Os 0.002 0.001 -4.393", "Os -1.373 -0.793 4.365", "Os 0.000 1.585 4.365", "Os 1.373 -0.793 4.365", "Os -1.337 -3.933 2.194", "Os -4.075 0.809 2.194", "Os 1.348 -3.936 2.190", "Os -2.735 3.135 2.190", "Os 4.104 2.369 -0.084", "Os -0.001 4.745 -0.084", "Os 4.109 -2.373 -0.084"], "at_the_reference": ["Bi 0.000 0.000 0.000", "Os 1.410 0.814 2.239", "Os -0.002 -1.631 2.241", "Os -1.413 0.814 2.241", "Os 0.000 -1.626 -2.252", "Os -1.408 0.813 -2.252", "Os 1.410 0.814 -2.251", "Os -1.417 -2.432 -0.005", "Os 1.417 -2.431 -0.005", "Os -2.814 -0.011 -0.005", "Os -1.397 2.443 -0.005", "Os 1.398 2.443 -0.005", "Os 2.815 -0.011 -0.005", "Os 2.732 -1.579 2.159", "Os -0.001 3.156 2.159", "Os -2.734 -1.579 2.159", "Os -2.733 -1.578 -2.174", "Os 2.733 -1.578 -2.173", "Os 0.000 3.156 -2.173", "Os -0.001 0.000 4.316", "Os 0.001 0.001 -4.327", "Os -1.367 -3.957 2.173", "Os 1.365 -3.957 2.172", "Os -4.110 0.795 2.173", "Os -2.744 3.160 2.172", "Os 1.368 -3.957 -2.186", "Os -2.743 3.163 -2.186", "Os 2.744 3.163 -2.186", "Os 4.111 0.794 -2.186", "Os 4.104 2.369 -0.004"]}, "notes_on_the_results": {"doubts": ["The two farthest sites differ by 0.062 eV, or 5% of the largest energy near the fault, so the reference is that uncertain."]}, "run_times": ["r²SCAN relaxation of the perfect crystal, in the DFT code (2 atoms): 24 s on 8 vCPUs (AMD EPYC).", "r²SCAN relaxation of a fault, with single points of it and of the perfect crystal, in the DFT code (12 atoms): 602 s on 16 vCPUs (AMD EPYC 9755).", "a search of a guest's sites and forms on the learned potential PET-MAD (144 atoms): 59 s on 16 vCPUs (Intel Xeon).", "r²SCAN runs of the wide cell without a guest, in the DFT code, 2 runs (144 atoms): 485 to 1,464 s each on 16 vCPUs (AMD EPYC 9755, Intel Xeon).", "r²SCAN relaxation and single point of a guest at one site, in the DFT code, 5 runs (144 atoms): 4,457 to 8,866 s each on 16 vCPUs (AMD EPYC 9755, Intel Xeon, Intel Xeon 6975P-C, Intel Xeon Platinum 8488C).", "PBEsol search for the perfect crystal's volume, in the DFT code (2 atoms): 12 s on 8 vCPUs (AMD EPYC).", "PBEsol single points on r²SCAN's structures, in the DFT code, 3 runs (144 atoms): 2,111 to 2,638 s each on 16 vCPUs (Intel Xeon, Intel Xeon Platinum 8259CL).", "RPBE search for the perfect crystal's volume, in the DFT code (2 atoms): 15 s on 8 vCPUs (AMD EPYC).", "RPBE single points on r²SCAN's structures, in the DFT code, 3 runs (144 atoms): 1,077 to 1,455 s each on 16 vCPUs (AMD EPYC 9755)."]}